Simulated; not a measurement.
{"formula": "Y2NiIn3", "space_group": "Pmm2", "property": "Bader charges", "method": {"name": "r²SCAN, with Bader's analysis of the density", "program": "our DFT code", "known_error": "In our tests on over 100 crystals, our DFT code's and VASP's mean charges of an element differed by 0.01 e in the median, and by about 0.3 e at most, in perchlorates, where our DFT code's match a calculation with all the electrons."}, "notes": ["Sites are numbered by element in the order of the structure's list, and are given only where an element's atoms differ by 0.05 e or more.", "A Bader charge is not an oxidation state: in a salt it's usually smaller, and in an alloy it also counts how the atoms share the space.", "Our own script averages the atoms' charges, and gives any maximum of the density on a bond between two like atoms of a non-metal or metalloid to those atoms.", "Electrons between the atoms, as in an electride, count as an atom's unless the density has a maximum there."], "values": {"mean_charges_e": {"Y": 1.59, "Ni": -0.91, "In": -0.76}, "charges_of_unlike_sites_e": {"In1": -0.67, "In2": -0.82, "In3": -0.78}, "mean_basin_volumes_Å3": {"Y": 17.2, "Ni": 20.8, "In": 28.2}}, "structure": {"cell": {"a": 3.668, "b": 4.683, "c": 8.131}, "sites": [["Y", "1a", 0, 0, 0], ["Y", "1b", 0, 0.5, 0.4473], ["Ni", "1c", 0.5, 0, 0.2872], ["In", "1c", 0.5, 0, 0.6067], ["In", "1d", 0.5, 0.5, 0.1464], ["In", "1d", 0.5, 0.5, 0.7994]], "relaxed_in": "r²SCAN", "starting_structure": "a calculated one from the Alexandria database"}, "ground_state": {"method": "r²SCAN", "program": "our DFT code", "energy_above_hull_meV_per_atom": 87, "magnetic_order": "none"}, "run_times": {"this_property": ["Our DFT code, r²SCAN single point with Bader charges (6 atoms, 630 k-points): 53 s on 4 vCPUs (Intel Xeon)."]}}